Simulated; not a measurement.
{"formula": "CaNbO4", "space_group": "P-1", "property": "barrier to an ion's migration", "of": {"ion": "Ca", "charge": 2, "mechanism": "vacancy", "path": "the easiest"}, "method": {"name": "r²SCAN in a supercell, on paths from nudged elastic bands in the learned potential PET-MAD", "program": "The DFT code, with UPET 0.3.1 and ASE 3.30 for the paths", "known_error": "For doubly charged ions in crystals without moments we have compared only four barriers with measurements, which plain r²SCAN missed by 0.1 to 0.3 eV, three of them too low."}, "notes": ["The barrier is the least energy, above the lowest form of one isolated vacancy, at which the hops that were found join into an endless path. The energy to make the vacancy, its binding to other defects, and zero-point motion are left out.", "The supercell has 72 atoms and repeats every 9.1 Å, with the crystal's lattice held. The vacancy is made by removing Ca²⁺, against a uniform background charge, so no polaron goes with it.", "The potential's own figures and the size corrections come from structures that the learned potential PET-MAD relaxed and DFT didn't. The potential was trained on r²SCAN, and has no notion of charge.", "Each energy has its own size correction, for the strain between the defect and its periodic copies, which the potential finds in a cell of 288 atoms. By a sum over point charges, the charge's interaction with its copies makes the barrier too high by about 1.3 eV divided by the static permittivity, which wasn't calculated.", "The limiting hop is that of DFT's path, and needn't be the one that sets the potential's own barrier.", "The search follows a limited number of forms and hops, and can miss a lower path.", "Fixed settings of the search for hops, unless a run says otherwise: BFGS relaxes the defect's forms to 0.015 eV/Å or for 150 steps, whichever comes first. Each hop is first relaxed halfway along, in up to 5 of the roomiest ways past the atoms in between. Only hops that may bear on a barrier, and a few more, get a band, by one of those ways. Another way gets one only if its middle lies below that band's top, so a lower way can be missed. A band starts with 5 to 9 images between its ends, and has springs of 1 eV/Å² and the improved tangent. FIRE moves it to 0.3 eV/Å or for 25 steps, and then, with its top image climbing and looser limits for the others, to 0.04 eV/Å or for 80 steps. A band that passes a resting place is split there. A top image that hasn't settled is then moved on its own, by BFGS. A hop is given up if its ends relax to other places, if over 0.12 eV/Å is left on its top image, or if an atom jumps over 2.2 Å between images. In a larger cell BFGS relaxes each form and saddle to 0.01 eV/Å or for 110 steps, with a saddle kept from moving along its unstable mode, or along its band if none is found. It counts as lost there if its fastest atom's distance to one of its 4 nearest neighbours changes by over 0.3 Å. Any band still running 120 minutes into the search is stopped, and so is any relaxation at 180 minutes.", "Fixed settings of the denser bands in PET-MAD: up to 12 hops that still have no saddle, and may decide the easiest path or the barrier that was asked for, get such bands from two starts, and keep the lower. Those have 7 to 35 images between their ends, whatever number the run has set, and springs of 5 eV/Å². FIRE moves them whole for up to 250 steps, and only then do their top images climb, by BFGS. They are given up 220 minutes into the search, and in this potential the search's other two limits on time are 180 minutes longer than usual.", "Fixed settings of DFT's correction of a hop: it takes up to 10 quasi-Newton steps, which start from the potential's force constants and move no atom over 0.2 Å. They end once the next is predicted to change the energy by under 0.02 eV, or 0.06 after the last that is allowed, and that change is added. A saddle whose first forces reach 0.15 eV/Å (rms) is also tested by a step off it, if any step is left.", "The remaining notes are on the crystal's structure and ground state.", "In a wide-gap oxide of Ti, V, Nb, Ta, Mo or W, the gap in r²SCAN is typically 0 to 15% below the measured edge of absorption, by our tests."], "structure": {"cell": {"a": 5.289, "b": 5.408, "c": 6.408, "alpha": 70.84, "beta": 78.31, "gamma": 83.44}, "sites": [["Ca", "2i", 0.2029, 0.4249, 0.235], ["Nb", "2i", 0.2723, 0.0827, 0.8496], ["O", "2i", 0.0158, 0.8058, 0.9269], ["O", "2i", 0.1766, 0.3476, 0.6175], ["O", "2i", 0.4873, 0.0544, 0.3848], ["O", "2i", 0.4966, 0.7532, 0.041]], "relaxed_in": "r²SCAN", "starting_structure": "a calculated one from the Alexandria database"}, "values": {"barrier_eV": 1.53, "path_crosses_the_crystal": "along [110]", "hops_calculated_in_DFT": [{"between": "two Ca sites", "length_Å": 5.37, "saddle_above_the_lowest_form_eV": 1.53}, {"between": "two Ca sites", "length_Å": 3.91, "saddle_above_the_lowest_form_eV": 1.62}], "neighbours_of_the_moving_ion": {"at_the_limiting_saddle": "4 O at 2.19 to 2.41 Å, 4 more O at 2.58 to 2.93 Å and 2 Nb at 3.04 Å", "nearest_other_atom_there": "O at 3.80 Å", "nearest_O_there_had_they_not_moved": "1.88 to 2.75 Å", "nearest_O_when_it_is_on_its_lattice_site": "7 at 2.32 to 2.60 Å"}, "size_correction_in_the_barrier_eV": -0.2, "by_the_learned_potential_alone": {"barrier_eV": 1.43, "energies_along_the_limiting_hop_without_size_correction_eV": [0.0, 0.21, 0.85, 1.28, 1.55, 1.72, 1.56, 1.27, 0.8, 0.21, 0.02], "limiting_hop_bows_by_Å": 0.2}}, "ground_state": {"method": "r²SCAN", "program": "dft", "energy_above_hull_meV_per_atom": 67, "magnetic_order": "none"}, "notes_on_the_results": {"notes": ["The path also needs 1 other kind of hop, with a lower saddle, which this calculation left to the potential.", "On the potential's vacancy and saddle, r²SCAN found forces of 0.44 eV/Å (rms). Relaxing them in r²SCAN moved atoms by up to 0.09 Å. That took 2 steps for the vacancy and 2 steps for the saddle.", "Of 9 candidate hops, the potential has a finished band for 7. With no correction for the cell's size, it has the limiting hop's top at 1.72 eV. The lowest hops that this calculation left to the potential are one of 5.13 Å, with its top at 1.10 eV; one of 5.29 Å along a, at 1.70 eV; one of 3.84 Å, at 2.15 eV. Those with no finished band include one of 5.77 Å, whose roughly relaxed middle lies at 3.29 eV.", "By the potential alone, on structures that it relaxed and with its size corrections, joining hops into one network in the ab plane takes 0.10 eV more than its own easiest path.", "Joining hops into one network in all three directions takes 2.12 eV without a size correction, by a calculation that rests partly on structures which only the potential relaxed.", "In the supercell the potential has 1.50 eV for the saddle that limits its own easiest path, and on the same structures, with no atom moved, a second potential, PET-OMat, has 1.50 eV."]}, "run_times": {"this_property": ["The learned potential PET-MAD, relaxations and nudged elastic bands for a vacancy's hops, then single points of the smaller cell in PET-OMat (71 atoms, at least 7 paths, minima and saddles relaxed again with 287 atoms): 22 min on 16 vCPUs (Intel Xeon).", "The learned potential PET-MAD, finite-difference Hessian to precondition DFT's steps, 3 runs (71 atoms): 44 to 59 s each on 4 vCPUs (Intel Xeon), summing to 2.6 min.", "r²SCAN single point, 15 runs (71 atoms, 1 k-point, charged cell): 17 to 35 s each on 4 vCPUs, summing to 6.7 min.", "Together these used 6.4 vCPU-hours."]}}